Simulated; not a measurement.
{"formula": "RuB", "space_group": "Immm", "property": "relaxed structure and formation energy", "method": {"name": "r²SCAN", "program": "dft", "known_error": "On alloys and other crystals with few anions or none in our tests, it missed measured formation enthalpies by 0.05 eV per atom and volumes by 1.5% on average. Its competing phases and elements may have used one too. Put on one zero, their energies agreed within 0.13 meV per atom in nine of ten, but about one magnetic run in fifty ended in another state."}, "notes": ["A learned potential took the relaxation's first steps, and DFT finished it. No distortion of lower symmetry was looked for, except any that an order of spins or orbitals brings, so the crystal may be unstable against one.", "The hull is built from a list of measured and predicted phases of these elements, in the same method. Most of those were relaxed by a learned potential and then loosely by DFT, which in a few left the potential's cell as it was.", "In our tests the cohesive energies of 22 transition metals missed by 0.4 eV per atom on average, and a compound carries its elements' errors in proportion.", "The states at the Fermi level are averaged over about 0.1 eV.", "The formation energy is relative to hcp Ru and α-rhombohedral B."], "values": {"formation_energy_eV_per_atom": -0.354, "energy_above_hull_meV_per_atom": 0, "cohesive_energy_eV_per_atom": 6.6, "band_gap_eV": 0.0, "states_at_fermi_level_per_eV_per_atom": 0.29, "unenhanced_sommerfeld_coefficient_mJ_per_K2_per_mol_of_atoms": 0.69, "density_g_per_cm3": 9.06, "volume_Å3_per_atom": 10.25, "magnetic_order": "none", "dimensions_of_bonding": 3, "is_polar": false, "nearest_neighbours_Å": {"B–B": 1.81, "Ru–B": 2.13}, "neighbours": {"Ru": "6 B (2 at 2.13 and 4 at 2.22 Å) and 8 Ru at 2.82 to 2.92 Å", "B": "1 B at 1.81 Å and 6 Ru (2 at 2.13 and 4 at 2.22 Å)"}, "lowest_mixture_of_other_formulas": [{"formula": "Ru2B3", "space_group": "P6_3/mmc", "share_of_atoms": 0.833, "formation_energy_eV_per_atom": -0.357, "structure_is_from": "the Materials Project"}, {"formula": "Ru", "share_of_atoms": 0.167}], "energy_above_that_mixture_meV_per_atom": -56}, "structure": {"cell": {"a": 2.915, "b": 4.934, "c": 5.702}, "sites": [["Ru", "4i", 0, 0, 0.2527], ["B", "4g", 0, 0.3168, 0]], "relaxed_in": "r²SCAN", "before_relaxation": {"source": "a calculated one from the Alexandria database", "space_group": "Immm", "cell": {"a": 2.934, "b": 4.966, "c": 5.742}, "sites": [["Ru", "4i", 0, 0, 0.2523], ["B", "4g", 0, 0.3175, 0]]}}, "notes_on_the_results": {"notes": ["Another structure of this formula, one built by analogy with a form of OsB, in space group P-6m2, lies 2 meV per atom below the crystal, which counts as a tie, and its volume is about 2% smaller.", "No lower state came from starting with parallel spins."]}, "run_times": {"relaxation_and_ground_state": ["The learned potential PET-MAD, first guess at the structure, which DFT may not use (4 atoms): 10 s on 4 vCPUs (AMD EPYC).", "r²SCAN single point, 4 runs (4 atoms): from 6 s (768 k-points, light settings) to 9 s (768 k-points, spin-polarised, light settings) on 4 vCPUs (AMD EPYC), summing to 30 s.", "r²SCAN relaxation (4 atoms, 1,215 k-points, 6 steps): 9 s on 4 vCPUs (AMD EPYC).", "r²SCAN relaxation (4 atoms, 5,625 k-points, 5 steps): 15 s on 16 vCPUs (AMD EPYC).", "r²SCAN single point with band energies (4 atoms, 1,215 k-points, bands at 860 k-points): 15 s on 4 vCPUs (AMD EPYC).", "Together these used 8.3 vCPU-minutes."]}}